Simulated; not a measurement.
{"formula": "Co2NiGa", "space_group": "Cmcm", "property": "plasma frequency and Fermi velocity", "method": {"name": "r²SCAN", "program": "The DFT code and BoltzTraP2 26.3.1", "known_error": "In our tests on 28 metals, its plasma frequencies missed the measured ones by 13% in the median and were mostly too high, most of all in the magnets Fe and FeSn, at 1.7 and 2.6 times the measured."}, "notes": ["BoltzTraP2 interpolated the bands from 1270 irreducible k-points. The sums over the Fermi surface are at 300 K, without spin–orbit coupling. The plasma frequency is Drude's, unscreened. All electrons are taken to have one mean free path λ, which isn't calculated. Correlations that make electrons heavier are left out.", "These are the figures of the magnetic order that is given, and can change much with that order.", "The remaining notes are on the crystal's structure and ground state.", "r²SCAN puts the magnetic metals Cr, Fe and Co too low in energy beside many of their compounds, so one that has been made can seem unstable, most of all where that element is among its competing phases.", "r²SCAN can give a metal moments that are too large, or that the real one lacks, and can choose the wrong order."], "structure": {"cell": {"a": 4.886, "b": 9.06, "c": 4.113}, "sites": [["Co", "8g", 0.2491, 0.0694, 0.25], ["Ni", "4c", 0, 0.3264, 0.25], ["Ga", "4c", 0, 0.819, 0.25]], "relaxed_in": "r²SCAN", "starting_structure": "a calculated one from the Open Quantum Materials Database"}, "values": {"plasma_frequency_eV": 2.67, "rms_fermi_velocity_1e5_m_per_s": 2.33, "resistivity_times_mean_free_path_1e-16_ohm_m2": 17.6, "lowest_plasma_frequency_eV": 2.09, "highest_plasma_frequency_eV": 3.03, "resistivity_times_mean_free_path_along_best_axis_1e-16_ohm_m2": 14.3, "resistivity_times_mean_free_path_along_worst_axis_1e-16_ohm_m2": 27.2}, "ground_state": {"method": "r²SCAN", "program": "dft", "energy_above_hull_meV_per_atom": 84, "magnetic_order": "antiferromagnetic"}, "notes_on_the_results": {"notes": ["The plasma frequency is 3.03 eV along c, 2.79 along a and 2.09 along b, with a root mean square of 2.67. On their own k-mesh, these sums have 0.57 states per eV and atom at the Fermi level.", "The resistivity times λ is 14.3 × 10⁻¹⁶ Ω m² along c, 15.7 along a and 27.2 along b, with a harmonic mean of 17.6."]}, "run_times": {"this_property": ["r²SCAN single point with band energies, 11 runs (16 atoms, 504 k-points, spin-polarised): from 44 s (bands at 90 k-points) to 2.3 min (bands at 320 k-points) on 16 vCPUs (Intel Xeon), summing to 16 min.", "BoltzTraP2, band interpolation and Boltzmann transport, 4 runs (16 atoms): from 5 s (22 bands, 198 irreducible k-points) to 13 s (24 bands, 1,270 irreducible k-points) on 4 vCPUs (Intel Xeon), summing to 31 s.", "Together these used 4.4 vCPU-hours."]}}